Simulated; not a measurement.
{"formula": "MgSiTeO6", "space_group": "P-31c", "property": "large polarons", "method": {"name": "r²SCAN, by Fröhlich's model and Feynman's solution of it, from the band masses, the Born charges and the vibrations at Γ", "program": "dft", "known_error": "In our tests on six simple semiconductors and halides, the electrons' coupling lay within 20% of the value that follows from measurements in five (listed by Devreese, arXiv:cond-mat/0004497) and was half of it in CuCl (whose measured phonon we took from memory), and holes, edges of d or f bands and compounds of Pb, Bi or Po weren't tested."}, "notes": ["Spin–orbit coupling is left out. Where an edge is made of the levels of Te, other than s levels, it can change that carrier's mass severalfold, and the other values change with the mass.", "Masses are in electron masses, at the polar phonons' energy from each band edge, and α is the Fröhlich coupling. The model leaves out short-range forces, which can trap a carrier whatever its α.", "Here k is in the reciprocal vectors of the cell that is given.", "The remaining notes are on the crystal's structure and ground state.", "The gap in r²SCAN is typically 20 to 30% too narrow, by our tests."], "structure": {"cell": {"a": 4.851, "c": 9.052}, "sites": [["Mg", "2b", 0, 0, 0], ["Si", "2c", "1/3", "2/3", 0.25], ["Te", "2d", "2/3", "1/3", 0.25], ["O", "12i", 0.0199, 0.3707, 0.1381]], "relaxed_in": "r²SCAN", "starting_structure": "a calculated one from the Alexandria database"}, "values": {"electron_frohlich_coupling": 1.84, "electron_polaron_binding_meV": 155, "electron_polaron_mass_m_e": 0.77, "hole_frohlich_coupling": null, "hole_polaron_binding_meV": null, "hole_polaron_mass_m_e": null, "mean_longitudinal_polar_phonon_meV": 83}, "ground_state": {"method": "r²SCAN", "program": "dft", "energy_above_hull_meV_per_atom": 49, "magnetic_order": "none"}, "notes_on_the_results": {"notes": ["ε∞ is 3.32 and ε₀ is 9.20, and 1/ε∞ − 1/ε₀, as a mean over directions, is 0.193. The longitudinal polar modes that screen most lie between 42 and 104 meV.", "Electrons, at Γ: the conductivity mass is 0.54, and α uses ⟨√m⟩² = 0.53. Summed over the polar modes, α is 1.84, and with a mean phonon of 82 meV the length √(ħ/2mω) is 9.4 Å. The polaron is bound by 155 meV, and its mass is 0.77.", "Holes, at a point near k = (0.67, −0.33, 0.4): the conductivity mass is 6.4, and α uses ⟨√m⟩² = 6.7. Summed over the polar modes, α is 6.32, and with a mean phonon of 85 meV the length √(ħ/2mω) is 2.6 Å. The polaron is bound by 605 meV, and its mass is 82. With the band's anisotropy, the coupling adds to the polaron's mass, to first order, as α = 8.24 would in a round band. By direction and band, the masses run from about 1.3 to 14 or more, so one mass stands for them only roughly. The polaron's binding and mass are unsure, since so strongly coupled a carrier may well trap itself and hop, which a large polaron's model doesn't describe. Many carriers would lie further from the edge than the band was followed, so the conductivity mass and the polaron's mass are rough. None of these numbers for the holes counts as a value, since in r²SCAN another valley at a point near k = (0.31, 0.01, 0), or a flat stretch of the band, lies within 0.05 eV of their edge, and the model leaves that out.", "Each band within 0.12 eV of an edge is calculated out to 0.4 Å⁻¹ from it, and interpolated smoothly between the calculated directions. The conductivity mass is from the carriers' mean squared speed in those bands, by Boltzmann's weights. Their kT is set to two fifths of the phonons' energy, so that a parabolic band's current would be carried at that energy.", "For the coupling and the range of masses, a band is taken as a parabola in each direction, which understates α and the polaron's mass where it flattens further out. Where it doesn't reach the phonons' energy, the parabola is fitted where it comes nearest to that, and is rough. In the coupling, a split-off band counts by its Boltzmann factor at 300 K, or is left out if it's over 0.04 eV away and flat in some direction. A polaron's mass is the conductivity mass times the factor that Feynman's whole solution gives for the ellipsoid that best fits its band."]}, "run_times": {"this_property": ["r²SCAN DFPT Γ-point phonons, permittivity and Born charges with their ground state (18 atoms, 75 k-points, further k-points of its own for the field's response): 41 s on 16 vCPUs (Intel Xeon).", "r²SCAN single point with band energies, 4 runs (18 atoms, 75 k-points): from 6 s (bands at 1 k-point) to 18 s (bands at 56 k-points) on 4 vCPUs (Intel Xeon), summing to 41 s.", "r²SCAN single point with band energies (18 atoms, 75 k-points, bands at 71 k-points): 10 s on 16 vCPUs (Intel Xeon).", "Together these used 16 vCPU-minutes."]}}